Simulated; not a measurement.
{"property": "capture of carriers at a defect's level", "host": "wurtzite GaN", "formula": "GaN", "space_group": "P6_3mc", "defect": "Mn on a site of Ga next to a vacancy of N", "symbol": "Mn_Ga–v_N", "level": "(+3/+2)", "series": ["Capture at the levels of Mn_Ga–v_N in wurtzite GaN", "Capture at the (+3/+2) level of Mn_Ga in wurtzite GaN, alone and with a neighbouring defect", "Capture at the (+3/+2) level of v_N in wurtzite GaN, alone and with a neighbouring defect"], "method": "Every value is calculated by DFT, and not measured, in our plane-wave PAW DFT code. Each is under its method's name: the screened hybrid HSE06; DD-r²SCAN, which is r²SCAN with a share of 1/ε∞ = 0.184 of unscreened exact exchange; the middle-range hybrid HISS; or plain r²SCAN, whose gap is too narrow. The cell has 156 sites, on r²SCAN's lattice, with one mean-value k-point and smooth cutoffs centred on 480 eV (HSE06 and HISS) and 510 eV (DD-r²SCAN and r²SCAN). Each charge's start came from a search of many sites, shapes and spins in r²SCAN and HSE06, on an earlier build. HSE06 relaxed those starts. To find two states that a downhill path joins, one charge's structure is then given the other charge and relaxed. Each method relaxed both states at those spins, and followed each along the line through the minima, with closed shells kept unpolarised. Lower electronic states were searched for at both minima's structures, and not at the other points. The points take a looser SCF tolerance than the default, which moved a test's energy by under 0.2 meV. Where the carrier leaves its orbital on the defect, the difference of the two curves is extended as a straight line. Levels have Kumagai and Oba's correction (Phys. Rev. B 89, 195205), and count from that method's own band edges. The ions beyond the cell are added, as a second vibration that a point charge displaces, to the relaxation energies, Huang–Rhys factors, light, barriers and cross-sections. Cross-sections follow Alkauskas, Yan and Van de Walle (Phys. Rev. B 90, 075202), on each method's anharmonic curves. All take HSE06's electron–phonon coupling with the bands within 26 meV of the edge, uncorrected for the cell's charge, and a point charge's Sommerfeld factor at HSE06's harmonic mean mass. That analysis is by our own code. There is no spin–orbit coupling, dispersion term, vibrational entropy or narrowing of the gap by vibrations.", "lab_check": {"result": "This kind missed most of the marks that were set before it was compared with measurements. Only its levels passed. The figures are HSE06's, mostly for Si, Ge and GaN, and no gate oxide or silicon nitride was checked.", "levels": "Passed in HSE06 and DD-r²SCAN, and missed in the other two. 55 of 57 were found, and missed by 0.13 eV on average (10% of the gap), and by up to 0.67. DD-r²SCAN's missed by 0.13, HISS's by 0.18 and r²SCAN's by 0.28. Differences within a host missed by 0.14 eV, which is 90% of their mean size, though those over 0.2 eV had the right sign in 93% of pairs. The only three in oxides (Ga₂O₃ and ZnO) were all about 0.4 eV too shallow (34 to 71% of their depth). HSE06's gaps of GaN and AlN are 8% too narrow, and the other hybrids' 5 to 16% too wide. Oxides' gaps may be further off.", "relaxation_energies": "Missed. 20 were too large by 0.17 eV on average (53% of the measured mean), as an offset and not a factor, and the other hybrids' were larger still. In GaN about 0.07 eV of that comes from how the measured ones are defined. Changes within a host were good to 28%, and those over 0.1 eV had the right sign in 96% of pairs. Ten phonon energies were 37% too low, largely as they leave out the ions beyond the cell.", "light": "Missed. All 16 energies were too low, by 0.45 eV on average (17%; DD-r²SCAN's missed by 12% and HISS's by 11%) and by up to 1.3 in ZnO, though changes over 0.2 eV within a host all had the right sign. Ten widths in GaN were within 11% on average, but their order was unreliable.", "cross_sections": "Missed badly. 30 of 44 got a value. The 16 that release under three times their relaxation energy were off by a median factor of 10, and by up to 10⁵. The other 14 were off by a median factor of about 6,000, and by up to 10¹⁰ or more, nearly all too low, as were all 7 at attractive centres.", "barriers": "Missed. The cross-sections' own had a value for only 11, which missed by 0.02 eV on average, or as much as their size. Of the 16 classical barriers on the curves, 8 were under 0.1 eV, and the rest were 0.12 to 2.3 eV. So a high barrier or a small cross-section here doesn't show that the real capture is slow."}, "known_error": "A random sample, of 69 levels of 25 defects, was repeated in HSE06 in a cell about twice as large, at one k-point. In gaps over 2 eV the levels moved by 0.3% of the gap on average, the relaxation energies by 1.5% of their mean and the barriers by 5% of theirs. In narrower gaps those were 1.3%, 7% and 27%, the last mostly in a few cases. Cross-sections typically moved under twofold, but at worst by over 10⁵ (in Ge). By the later, fuller set of those repeats, about one in nine distances between the minima, and one in seven Huang–Rhys factors, moved by 10% or more. Searching 26 crossings in all coordinates changed their barriers by about 20% of their mean, and lowered 5 by over 0.1 eV. In a small cell, VASP's HSE06 repeated 172 sums of the two relaxation energies to 0.3% of their mean in the wider gaps, and to 0.5% in the narrower. In one more it ended in another electronic state, and was 55% higher. A barrier that rests on an extended curve is rough. Searching 61 defects again, with three times the random moves, found a lower state at 7 of their 183 stable charges (4%).", "definitions": "Q is the mass-weighted distance along the straight line from the higher charge's minimum (x = 0) to the lower's (x = 1). A charge's relaxation energy is its energy at the other's structure above its own minimum. Its phonon energy is from the cell's curvature along Q about that minimum, and its Huang–Rhys factor counts the phonons in its relaxation. A barrier on the curves is the least classical energy at which the two states meet, with the carrier at its band's edge. Tunnelling or a crossing off the line can make a real activation energy far lower, and a repulsive centre's field adds to it. Marcus's is (released − λ)²/4λ, for the mean relaxation energy λ, where the two are within twofold. A capture is inverted if it releases more than the final charge's relaxation energy. Light's energies are vertical ones, between the level and that band's edge. They're given where they lie in the gap and both charges keep the carrier on the defect, and don't show that it glows. A width is at half height, for a Gaussian. It takes one vibration along the line for all those in the cell, and so is narrower than they would give wherever soft and stiff ones both take part. A cross-section is for direct capture by many phonons alone, into one final structure, and is the coefficient over √(3kT/m), with the density-of-states mass. It leaves out capture through excited or hydrogen-like states, other vibrations, Auger capture and light, so a real one can be far larger. The carrier is taken to be in its band, though many oxides trap holes by themselves. A host's atom between the sites, with an empty site beside it, has sometimes just swung aside by about 1 Å, with its bonds whole. A small v is a vacancy.", "notes_with_values_in_HSE06_unless_they_name_another_method": ["Some of these results are doubtful; see the notes after them."], "band_gap_eV": {"HSE06": 3.21, "DD-r²SCAN": 3.69, "HISS": 4.06, "r²SCAN": 2.36}, "level_above_valence_band_eV": {"HSE06": 0.4, "DD-r²SCAN": 0.6, "HISS": 0.85, "r²SCAN": -0.24}, "distance_between_the_minima_u½Å": {"HSE06": 3.79, "DD-r²SCAN": 3.75, "HISS": 3.68, "r²SCAN": 3.74}, "longest_move_of_an_atom_Å": {"HSE06": 0.25, "DD-r²SCAN": 0.25, "HISS": 0.24, "r²SCAN": 0.25}, "part_of_each_relaxation_energy_from_ions_beyond_the_cell_eV": 0.14, "states": [{"charge": 3, "net_spin_μB": 4, "structure_in_HSE06": "One Mn lies 0.33 Å from a 4-fold site of Ga, with 3 N at 1.88 to 1.90 Å. A 4-fold site of N is empty, 2.26 Å from the Mn.", "relaxation_is_a_rough_one_from_an_extended_curve_in": "r²SCAN", "relaxation_energy_eV": {"HSE06": 0.78, "DD-r²SCAN": 0.8, "HISS": 0.87, "r²SCAN": 0.67}, "phonon_energy_meV": {"HSE06": 19, "DD-r²SCAN": 20, "HISS": 21, "r²SCAN": 18}, "Huang_Rhys_factor": {"HSE06": 35.0, "DD-r²SCAN": 35.0, "HISS": 36.0, "r²SCAN": 31.0}}, {"charge": 2, "net_spin_μB": 3, "structure_in_HSE06": "One Mn lies on a 4-fold site of Ga, with 3 N at 1.90 to 1.91 Å. A 4-fold site of N is empty, 2.10 Å from the Mn.", "relaxation_energy_eV": {"HSE06": 0.8, "DD-r²SCAN": 0.82, "HISS": 0.85, "r²SCAN": 0.72}, "phonon_energy_meV": {"HSE06": 21, "DD-r²SCAN": 21, "HISS": 22, "r²SCAN": 19}, "Huang_Rhys_factor": {"HSE06": 33.0, "DD-r²SCAN": 33.0, "HISS": 33.0, "r²SCAN": 31.0}}], "electron_capture": {"reaction": "Mn_Ga–v_N(+3) + e⁻ → Mn_Ga–v_N(+2)", "centre": "attractive", "energy_released_eV": {"HSE06": 2.81, "DD-r²SCAN": 3.09, "HISS": 3.2, "r²SCAN": 2.6}, "barrier_rests_on_an_extended_curve_in": "HSE06 and r²SCAN", "barrier_on_the_curves_eV": {"DD-r²SCAN": "not found, as too few points count", "HISS": "not found, as the level stops moving"}, "Marcus's_barrier_eV": {"HSE06": 1.29, "DD-r²SCAN": 1.6, "HISS": 1.61, "r²SCAN": 1.31}, "emitted_light_eV": {"HSE06": 2.01, "DD-r²SCAN": 2.27, "HISS": 2.36, "r²SCAN": 1.89}, "its_width_at_0_K_eV": {"HSE06": 0.37, "DD-r²SCAN": 0.37, "HISS": 0.37, "r²SCAN": 0.35}, "doubts_on_the_cross_section": "In HSE06 the capture releases over three times its relaxation energy, where one vibration gives far too little, and other routes usually take over. An attractive centre often captures much faster through its hydrogen-like states.", "direct_multiphonon_cross_section_at_300_K_cm²": {"HSE06": "under 1e-24", "r²SCAN": "under 1e-24"}, "in_HSE06": {"coupling_eV_per_u½Å": 0.046, "coupling_taken_at": "Mn_Ga–v_N(+2)", "Sommerfeld_factor_at_300_K": 22.0}}, "hole_capture": {"reaction": "Mn_Ga–v_N(+2) + h⁺ → Mn_Ga–v_N(+3)", "centre": "repulsive", "energy_released_eV": {"HSE06": 0.4, "DD-r²SCAN": 0.6, "HISS": 0.85, "r²SCAN": -0.24}, "barrier_on_the_curves_eV": {"HSE06": 0.05, "DD-r²SCAN": 0.01, "HISS": 0.0}, "Marcus's_barrier_eV": {"HSE06": 0.05, "DD-r²SCAN": 0.01, "HISS": 0.0, "r²SCAN": 0.31}, "absorbed_light_that_frees_the_carrier_eV": {"HSE06": 1.2, "DD-r²SCAN": 1.42, "HISS": 1.7, "r²SCAN": 0.48}, "doubts_on_the_cross_section": "A point charge overstates the repulsion of so heavy or weakly screened a carrier.", "direct_multiphonon_cross_section_at_300_K_cm²": {"HSE06": 7.7e-20, "DD-r²SCAN": 3.4e-19, "HISS": 5.9e-19, "r²SCAN": "under 1e-24"}, "its_range_among_the_hybrids_in_decades": 0.9, "in_HSE06": {"coupling_eV_per_u½Å": 0.014, "coupling_taken_at": "Mn_Ga–v_N(+3)", "Sommerfeld_factor_at_300_K": 7.2e-05, "coefficient_at_300_K_cm³_per_s": 7.8e-13, "cross_section_cm²": {"150 K": 2.1e-21, "450 K": 3.9e-19}, "its_activation_energy_near_300_K_eV": 0.12}}, "agreement_between_methods": {"the_level_lies": {"in the gap's lower half": "HSE06, DD-r²SCAN and HISS", "outside the gap": "r²SCAN"}, "the_lower_barrier_on_the_curves_is": {"the hole's": "HSE06 and r²SCAN"}, "the_electron's_capture_is": {"inverted": "HSE06, DD-r²SCAN, HISS and r²SCAN"}, "the_hole's_capture_is": {"not inverted": "HSE06, DD-r²SCAN, HISS and r²SCAN"}, "range_of_λ_among_the_hybrids_as_percent_of_its_mean": 8}, "atoms_in_HSE06": {"orbital_that_takes_the_carrier": "By Löwdin's projections at x = 0.5 and one k-point, which can make like atoms differ, it has 19% on Mn1 (mostly d), 15% on Ga2 (mostly p), 15% on Ga1 (mostly p) and 12% on Ga3 (mostly p), and 6% on the half of the atoms that is furthest from the defect.", "bonds_and_near_distances_that_change_most_Å_from_+3_to_+2": ["Ga3–Ga2 3.921 → 3.530", "Ga1–Ga3 3.918 → 3.530", "Ga1–Ga2 3.884 → 3.517", "N6–Ga1 1.862 → 1.894", "N7–Ga2 1.862 → 1.894", "Ga1–N8 1.860 → 1.891", "N9–Ga2 1.861 → 1.892", "Ga1–N4 1.869 → 1.900", "Ga2–N5 1.869 → 1.900"], "shortest_distances_between_a_vacancy's_neighbours_Å": ["Ga–Mn 3.78 → 3.45 (3.18 in the perfect crystal)", "Ga–Mn 3.81 → 3.49 (3.18 in the perfect crystal)", "Ga–Mn 3.82 → 3.49 (3.18 in the perfect crystal)", "Ga–Ga 3.88 → 3.52 (3.18 in the perfect crystal)", "Ga–Ga 3.92 → 3.53 (3.18 in the perfect crystal)", "Ga–Ga 3.92 → 3.53 (3.18 in the perfect crystal)"], "columns": "atom | place at x = 0, in Å from the defect's middle | move to x = 1, in Å | moments at x = 0 and 1, in μB | Bader charges likewise", "nearest_atoms": ["Mn1 | 0.94 0.54 0.32 | -0.14 -0.08 -0.03 | 3.74 3.56 | 1.47 1.33", "N1 | 0.62 2.29 -0.29 | -0.01 -0.03 0.00 | 0.03 0.03 | -1.65 -1.65", "N2 | 2.29 -0.61 -0.29 | -0.03 0.01 0.00 | 0.03 0.03 | -1.65 -1.65", "N3 | 0.68 0.39 2.20 | 0.00 0.00 -0.01 | -0.04 -0.05 | -1.57 -1.57", "Ga1 | -0.93 -2.78 0.45 | 0.00 0.21 -0.07 | 0.01 -0.13 | 1.58 1.44", "Ga2 | -2.88 0.59 0.45 | 0.19 -0.10 -0.07 | 0.01 -0.13 | 1.58 1.44", "Ga3 | -0.94 -0.54 -2.77 | 0.00 0.00 0.25 | 0.01 -0.11 | 1.60 1.48", "N4 | -0.94 -2.39 2.27 | 0.00 0.01 -0.01 | 0.01 -0.02 | -1.66 -1.67", "N5 | -2.54 0.39 2.27 | 0.01 0.00 -0.01 | 0.01 -0.02 | -1.66 -1.67", "N6 | -2.54 -3.30 -0.33 | 0.01 0.01 0.00 | 0.00 -0.03 | -1.66 -1.67", "N7 | -4.13 -0.55 -0.33 | 0.01 0.00 0.00 | 0.00 -0.03 | -1.66 -1.67", "N8 | 0.67 -3.31 -0.33 | -0.01 0.00 0.00 | 0.01 -0.02 | -1.66 -1.67", "N9 | -2.53 2.24 -0.33 | 0.00 -0.01 0.00 | 0.01 -0.02 | -1.66 -1.67"]}, "curves_in_HSE06": {"columns": "x | Q in u½Å | the cell's energy in eV above its own minimum, of Mn_Ga–v_N(+3) | of Mn_Ga–v_N(+2). Brackets mark a point that the curve leaves out, as one charge's electrons are changing their state there or before it, and a dash one that wasn't obtained.", "points": ["-2.02 | -7.65 | 2.621 | –", "-1.49 | -5.64 | 1.406 | (3.095)", "-0.97 | -3.69 | 0.598 | (2.094)", "-0.47 | -1.77 | 0.139 | 1.294", "0.00 | 0.00 | 0.000 | 0.658", "0.25 | 0.95 | 0.040 | 0.385", "0.50 | 1.90 | 0.161 | 0.177", "0.75 | 2.85 | 0.361 | 0.045", "1.00 | 3.79 | 0.639 | 0.000", "1.44 | 5.47 | (1.293) | 0.149", "1.88 | 7.14 | (1.790) | 0.605", "2.33 | 8.86 | – | 1.308", "3.31 | 12.56 | – | 3.720"]}, "host_crystal": {"primitive_cell_Å": ["3.1839 0.0000 0.0000", "-1.5920 2.7574 0.0000", "0.0000 0.0000 5.1846"], "supercell_matrix": [[3, -1, 1], [-2, -3, 2], [1, -2, -2]], "nearest_image_Å": 12.6, "means_over_directions_in_r²SCAN": {"optical_permittivity": 5.43, "static_permittivity": 9.95, "mean_longitudinal_optical_phonon_meV": 91}, "masses_of_one_band_and_valley_in_HSE06": {"electron": {"density_of_states": 0.2, "harmonic_mean": 0.2}, "hole": {"density_of_states": 1.4, "harmonic_mean": 0.51}}}, "notes_on_the_results": {"notes_with_values_in_HSE06_unless_they_name_another_method": ["In r²SCAN the search's lowest Mn_Ga–v_N(+3) had a net spin of 2 μB, but that method's values here are at HSE06's spin.", "At the other charge's structure Mn_Ga–v_N(+2) has a lower electronic state than the one whose values are given: by 0.12 eV in DD-r²SCAN (net spin 5 μB) and 0.39 eV in HISS (net spin 5 μB).", "In HISS the level stops moving along the line before it reaches the conduction band. An excited state, which an extended curve may follow, or other motions could still take it there, so this doesn't show that electrons are captured slowly.", "In r²SCAN the level lies outside the gap, so one of the two charges would give up its carrier to a band."]}, "run_times": ["HSE06 relaxation and search for lower electronic states in our DFT code, 3 runs (155 atoms): 37 to 41 s each on one H100.", "HSE06 in our DFT code: both charges' relaxations, the points of both curves, and the searches for lower electronic states (155 atoms): 227 s on one H100.", "HSE06 relaxation of the perfect supercell, and band edges in the primitive cell, in our DFT code (156 atoms): 19 s on one H200.", "HSE06 electron–phonon couplings with the band edges in our DFT code (155 atoms): 157 s on one H100.", "DD-r²SCAN in our DFT code: both charges' relaxations, the points of both curves, and the searches for lower electronic states (155 atoms): 264 s on one H100.", "DD-r²SCAN relaxation of the perfect supercell, and band edges in the primitive cell, in our DFT code (156 atoms): 17 s on one H200.", "HISS in our DFT code: both charges' relaxations, the points of both curves, and the searches for lower electronic states (155 atoms): 278 s on one H100.", "HISS relaxation of the perfect supercell, and band edges in the primitive cell, in our DFT code (156 atoms): 28 s on one H200.", "r²SCAN in our DFT code: both charges' relaxations, the points of both curves, and the searches for lower electronic states (155 atoms): 1,108 s on 32 vCPUs (Intel Xeon 6975P-C).", "r²SCAN relaxation of the perfect supercell, and band edges in the primitive cell, in our DFT code (156 atoms): 12 s on one H200."]}